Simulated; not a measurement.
{"formula": "PtZn", "space_group": "P4/mmm", "property": "orbital make-up of the electronic states", "method": {"name": "r²SCAN, with Löwdin's projections of the states", "program": "our DFT code", "known_error": "In our tests on 61 crystals, our DFT code and VASP agreed within 0.05 eV on a centre and 1 point on a share nine times in ten, but another choice of orbitals often changes a share by 10 to 60% of itself, and typically moves a centre by 0.1 eV, or by 0.3 for an early metal's d and 0.7 for a metal's p."}, "notes": ["Our DFT code projects the states on free atoms' orbitals, made orthogonal by Löwdin's method, and our own script averages over energy, so counts and shares are approximate.", "A shell's centre is the mean energy of the middle 80% of its filled states, over all its element's atoms, and its marks are the means around their 10% and 90% points. Its count includes its share of the bonds, so a formally empty shell has one too.", "In our tests against measurement (in arXiv:1505.05245 and arXiv:2007.11150), r²SCAN put the d states of Zn and Cd 1.6 to 3.2 eV too high.", "Energies are from the Fermi level, and states are counted down to −12 eV, or −17 for Zn 3d. A shell may have gaps between its marks, so its centre is a mean and needn't be a level. Weight in a distant band can pull a mark far out, and the centre too.", "Densities of states are of both spins, and are converged to about 5%, except beside narrow peaks and in dips. Those at the Fermi level are averaged over about 0.1 eV, so beside a steep edge they take in its tail.", "These states are calculated without spin–orbit coupling, which would split Pt 5d.", "The remaining notes are on the crystal's structure and ground state.", "A real form can lie above another if it is made at high pressure or temperature. DFT can also misrank two forms, as r²SCAN puts rutile above anatase, and hcp Co above bcc."], "caution": "Some of these results are doubtful; see the notes after them.", "values": {"filled_shells": {"Pt 5d": {"electrons_per_atom": 9.3, "centre_eV": -3.48, "lower_mark_eV": -6.3, "upper_mark_eV": -1.8}, "Zn 3d": {"electrons_per_atom": 10.0, "centre_eV": -7.52, "lower_mark_eV": -8.0, "upper_mark_eV": -6.3}}, "states_at_the_fermi_level_per_eV_per_atom": 0.29, "mean_states_per_eV_per_atom_in_ranges_from_the_fermi_level": {"−1.5 to 0 eV": 0.29, "−0.3 to 0 eV": 0.32, "0 to 0.3 eV": 0.27, "0 to 1.5 eV": 0.29}, "shares_at_the_fermi_level_percent": {"Pt 5d": 43, "Zn 3d": 1, "the rest": 56}, "states_at_the_fermi_level_per_eV_per_atom_of_its_element": {"Pt 5d": 0.25, "Zn 3d": 0.009}}, "structure": {"cell": {"a": 3.128, "c": 2.893}, "sites": [["Pt", "1a", 0, 0, 0], ["Zn", "1d", 0.5, 0.5, 0.5]], "relaxed_in": "r²SCAN", "starting_structure": "a calculated one from the Open Quantum Materials Database"}, "ground_state": {"method": "r²SCAN", "program": "our DFT code", "energy_above_hull_meV_per_atom": 40, "magnetic_order": "none"}, "notes_on_the_results": {"notes": ["Within 1.5 eV of the Fermi level the density of states, per eV and atom and averaged over about 0.1 eV, is highest (0.41) at the lower end of that range. Within 1.5 eV of the Fermi level it is lowest (0.17) at −0.60 eV.", "The rest of the states lies in shells that aren't named, such as most elements' outer s, or in no orbital, as between the atoms. At the Fermi level it is so large that the named shells are a poor description. Most metals' empty p shells aren't projected on, so their neighbours' counts and shares take in part of that weight.", "The remaining notes are on the crystal's structure and ground state.", "The crystal's relaxation began in space group Pmma with 4 atoms in the primitive cell, and ended within 0.03 Å of the higher symmetry of space group P4/mmm.", "The crystal lies 40 meV per atom above another structure of this formula, one from the Materials Project in space group P4/mmm too, with much the same sites."]}, "run_times": {"this_property": ["Our DFT code, r²SCAN single point with density of states (2 atoms, 1,452 k-points, 10,143-point k-mesh for the density of states): 15 s on 4 vCPUs (Intel Xeon)."]}}